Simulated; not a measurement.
{"formula": "Ru2TiSi", "space_group": "Fm-3m", "property": "relaxed structure and ground state", "method": {"name": "r²SCAN", "program": "ABINIT 10.8.3", "in_general": "The crystal is relaxed with density functional theory in ABINIT, a plane-wave PAW code, using r²SCAN, a meta-GGA functional, with spin. DFT starts from a learned potential's guess (PET-MAD or PET-OMat) where that lies near the starting structure, and from the starting structure too where the guess goes far. A few collinear magnetic orders are tried wherever a moment survives, and the relaxation keeps the starting symmetry unless such an order lowers it. All this is at 0 K, for perfectly ordered crystals, without zero-point energy, spin–orbit coupling, a Hubbard U or long-range dispersion forces. ABINIT's PAW files are the JTH set, which was made with PBE."}, "values": {"volume_Å3_per_atom": 13.29, "density_g_per_cm3": 8.69, "formation_energy_eV_per_atom": -0.961, "band_gap_eV": 0.09, "least_direct_gap_eV": 0.65, "magnetic_order": "none"}, "structure": {"cell": {"a": 5.968}, "sites": [["Ru", "8c", 0.25, 0.25, 0.25], ["Ti", "4a", 0, 0, 0], ["Si", "4b", 0.5, 0.5, 0.5]], "relaxed_in": "r²SCAN", "starting_structure": "a calculated one from the Materials Cloud three-dimensional crystals database, as copied in the data set Massive Atomic Diversity", "before_relaxation": {"space_group": "Fm-3m", "cell": {"a": 5.933}, "sites": [["Ru", "8c", 0.25, 0.25, 0.25], ["Ti", "4a", 0, 0, 0], ["Si", "4b", 0.5, 0.5, 0.5]]}}, "notes_on_the_results": {"notes": ["Relaxed Ru₂TiSi: space group Fm-3m, 4 atoms in the primitive cell, 13.29 Å³ per atom, 8.69 g/cm³", "Neighbours: Ru has 4 Si at 2.58 Å, 4 Ti at 2.58 Å and 6 Ru at 2.98 Å. Ti has 8 Ru at 2.58 Å and 6 Si at 2.98 Å. Si has 8 Ru at 2.58 Å and 6 Ti at 2.98 Å.", "Formation energy: −0.961 eV per atom, from hcp Ru (space group P6_3/mmc), ω-Ti (space group P6/mmm, lower in r²SCAN than its usual form) and Si (space group Fd-3m).", "Magnetism: no moments. No lower state came from starting with parallel spins.", "Band gap (r²SCAN): 0.09 eV, indirect, from Γ to X. The least direct gap is 0.65 eV, at Γ."]}, "run_times": {"this_calculation": ["The learned potential PET-MAD, first guess at the structure, which DFT may not use (4 atoms): 12 s on 4 vCPUs (Intel Xeon).", "ABINIT, r²SCAN single point, 4 runs (4 atoms): from 37 s (432 k-points, light settings) to 1.8 min (432 k-points, spin-polarised, light settings) on 16 vCPUs, summing to 4.4 min.", "The learned potential PET-OMat, finite-difference Hessian to precondition DFT's relaxation, 2 runs (4 atoms): 7 to 10 s each on 4 vCPUs (AMD EPYC).", "ABINIT, r²SCAN relaxation, 3 runs (4 atoms): from 50 s (7×7×7 k-mesh, 1 step) to 2.4 min (13×13×13 k-mesh, 2 steps) on 16 vCPUs (AMD EPYC), summing to 4.4 min.", "ABINIT, r²SCAN single point with band energies (4 atoms, 432 k-points, bands at 114 k-points): 92 s on 16 vCPUs (AMD EPYC).", "Together these used 2.8 vCPU-hours."]}}